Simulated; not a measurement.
{"material": "amorphous Zr₀.₆Hf₀.₄O₂ on SiGe", "family": "amorphous insulators on silicon, germanium and other cubic channels", "design": {"channel": "SiGe", "host": "Zr", "guest": "Hf", "share": 0.4, "nitrogen": 0}, "what": "one cell of amorphous Zr₀.₆Hf₀.₄O₂", "formula": "Hf13Zr20O66", "method": "Quenched from the melt with the learned potential PET-MAD, which also gave the vibrations, and relaxed with its cell in r²SCAN (our DFT code). The gap with vibrations is from one snapshot, so its difference from the gap at rest is noisy. A gap is at Γ. It passes over one filled level for every 20 anions, and up to as many empty ones that are spread over fewer than ten atoms. The optical permittivity is from r²SCAN in VASP.", "check_against_measurements": {"summary": "This method failed its check, against internal photoemission from one group on 12 channels and photoemission from seven groups on silicon. Between channels, a change in the insulator's conduction edge over the channel's valence edge was 0.68 eV off (root mean square), where 0.5 was allowed and predicting no change gives 0.70. A change of insulator was 0.69 eV off for electrons, against 0.64, and 0.87 for holes, against 0.92. Without silica, both were about twice as far off as predicting no change. Against internal photoemission, the conduction edges of insulators other than silica lay 0.5 eV too low on silicon, on average, and 0.5 eV too high on germanium. Barriers for holes were 0.7 eV too high on average, and Al₂O₃'s and HfO₂'s on silicon 0.9 to 2.3 eV too high. Nine of the alloy channels weren't compared, SiGe among them. The channel's gap, which the barrier for electrons subtracts, is unchecked, as are the density, the permittivity and the bonds.", "properties": {}}, "caveats": ["By our own rule, a cell is partly crystallised if its cations' strongest Bragg peak is over half a perfect crystal's. Glassy ones have 0.15 to 0.4 of it, and some lie between.", "The hybrid's gaps of these glasses can miss those of real films by about 2 eV either way. Silica's is 9.9 eV against a measured 8.9 (Afanas'ev and Stesmans, 2000)."], "quench_ps": 13.8, "partly_crystallised": false, "density_g_cm3": 6.915, "optical_permittivity_zz": 4.548, "gap_ev": {"r2scan": 4.239, "hse06": 5.331, "dielectric_dependent_pbe0": 5.812, "dielectric_dependent_pbe0_with_vibrations": 5.534}, "cations": {"Hf": {"anions_around": 6.846, "median_bond_angstrom": 2.122}, "Zr": {"anions_around": 6.6, "median_bond_angstrom": 2.137}}, "largest_force_left_ev_angstrom": 0.038, "structure_from_learned_potential": {"lattice_angstrom": [[10.775, 0.0, 0.0], [0.0, 10.775, 0.0], [0.0, 0.0, 10.775]], "sites_fractional": [["O", 0.0583, 0.0088, 0.8294], ["O", 0.2771, 0.4945, 0.1441], ["O", 0.7949, 0.9951, 0.2865], ["Hf", 0.751, 0.5953, 0.1256], ["Hf", 0.7117, 0.8311, 0.3392], ["O", 0.8834, 0.1814, 0.8207], ["Zr", 0.2067, 0.026, 0.7038], ["Hf", 0.4395, 0.0437, 0.422], ["O", 0.4308, 0.4103, 0.3229], ["O", 0.4455, 0.3168, 0.1023], ["Zr", 0.1075, 0.4797, 0.5115], ["O", 0.7642, 0.4567, 0.2767], ["O", 0.7223, 0.3856, 0.8633], ["Hf", 0.8989, 0.0192, 0.13], ["O", 0.6596, 0.7846, 0.5323], ["O", 0.2332, 0.5351, 0.922], ["O", 0.021, 0.6587, 0.9555], ["Zr", 0.2868, 0.7915, 0.5158], ["O", 0.8977, 0.86, 0.036], ["O", 0.0402, 0.3778, 0.8782], ["Hf", 0.0867, 0.699, 0.7845], ["Zr", 0.001, 0.7155, 0.3438], ["O", 0.6074, 0.6597, 0.3256], ["O", 0.7224, 0.2651, 0.136], ["O", 0.2475, 0.3695, 0.6099], ["O", 0.5221, 0.8996, 0.3264], ["O", 0.8316, 0.2402, 0.3931], ["O", 0.9548, 0.8157, 0.7148], ["Zr", 0.0957, 0.5072, 0.055], ["O", 0.9243, 0.1956, 0.0563], ["Zr", 0.69, 0.8453, 0.9629], ["O", 0.446, 0.7394, 0.6148], ["Hf", 0.8162, 0.437, 0.47], ["O", 0.7398, 0.3246, 0.6375], ["Hf", 0.8861, 0.4017, 0.7638], ["Zr", 0.4106, 0.5029, 0.0182], ["Zr", 0.5547, 0.8891, 0.6652], ["O", 0.3725, 0.9745, 0.5992], ["O", 0.4689, 0.997, 0.0509], ["Zr", 0.828, 0.7128, 0.6183], ["O", 0.5611, 0.2021, 0.8793], ["O", 0.0864, 0.6562, 0.1833], ["Zr", 0.4602, 0.7487, 0.2303], ["Zr", 0.9014, 0.0055, 0.7227], ["Hf", 0.4054, 0.1599, 0.9911], ["Zr", 0.0741, 0.1748, 0.9263], ["O", 0.1947, 0.8246, 0.6745], ["O", 0.1973, 0.802, 0.9119], ["O", 0.1629, 0.2028, 0.7489], ["O", 0.5011, 0.2342, 0.611], ["O", 0.3182, 0.0304, 0.8642], ["O", 0.2939, 0.1425, 0.1604], ["O", 0.5227, 0.8456, 0.8521], ["O", 0.5602, 0.1745, 0.3478], ["O", 0.2191, 0.4031, 0.3894], ["O", 0.7103, 0.5621, 0.5828], ["Zr", 0.597, 0.3553, 0.2499], ["Hf", 0.2787, 0.3247, 0.229], ["O", 0.88, 0.8458, 0.4567], ["O", 0.5913, 0.0222, 0.5369], ["Zr", 0.6733, 0.1952, 0.5046], ["O", 0.034, 0.8863, 0.26], ["O", 0.982, 0.4395, 0.3593], ["O", 0.0273, 0.1237, 0.2864], ["O", 0.245, 0.2643, 0.9529], ["O", 0.1469, 0.5508, 0.6944], ["O", 0.385, 0.6794, 0.3879], ["O", 0.9632, 0.3821, 0.594], ["O", 0.7369, 0.672, 0.9557], ["O", 0.1472, 0.6729, 0.4602], ["O", 0.6432, 0.7988, 0.1443], ["O", 0.902, 0.5852, 0.7456], ["O", 0.0977, 0.3411, 0.1564], ["O", 0.4242, 0.6962, 0.0463], ["O", 0.0476, 0.0246, 0.5783], ["O", 0.5832, 0.5108, 0.1155], ["O", 0.4196, 0.4143, 0.845], ["Hf", 0.2238, 0.3905, 0.794], ["Zr", 0.7387, 0.2136, 0.9597], ["O", 0.9203, 0.6102, 0.4922], ["O", 0.7337, 0.9002, 0.7533], ["O", 0.8159, 0.0803, 0.5726], ["O", 0.2756, 0.932, 0.385], ["Zr", 0.5437, 0.6159, 0.5029], ["O", 0.3171, 0.1845, 0.4025], ["Zr", 0.5685, 0.3558, 0.7401], ["Hf", 0.1876, 0.0154, 0.2365], ["Zr", 0.9311, 0.0433, 0.4288], ["Hf", 0.3669, 0.8684, 0.9645], ["O", 0.4745, 0.4752, 0.6064], ["O", 0.8339, 0.7075, 0.2564], ["O", 0.2695, 0.8647, 0.1413], ["O", 0.9003, 0.4766, 0.0895], ["Hf", 0.386, 0.3416, 0.4928], ["O", 0.0867, 0.0188, 0.0662], ["O", 0.7468, 0.03, 0.0055], ["Zr", 0.0804, 0.806, 0.062], ["Zr", 0.9137, 0.328, 0.219], ["O", 0.6298, 0.3809, 0.4394]]}, "structure_after_r2scan": {"lattice_angstrom": [[10.777, 0.214, -0.292], [0.214, 10.659, 0.22], [-0.292, 0.22, 10.89]], "sites_fractional": [["O", 0.0564, 0.0109, 0.8155], ["O", 0.2725, 0.4913, 0.1299], ["O", 0.7973, 0.993, 0.2812], ["Hf", 0.744, 0.5997, 0.1261], ["Hf", 0.7122, 0.8337, 0.3333], ["O", 0.8757, 0.181, 0.8318], ["Zr", 0.1974, 0.0305, 0.6949], ["Hf", 0.4407, 0.0467, 0.4219], ["O", 0.4354, 0.4121, 0.3157], ["O", 0.4466, 0.3128, 0.1043], ["Zr", 0.1107, 0.4727, 0.5077], ["O", 0.7697, 0.4521, 0.2787], ["O", 0.7161, 0.3955, 0.861], ["Hf", 0.8998, 0.0239, 0.1323], ["O", 0.6691, 0.7839, 0.5433], ["O", 0.2168, 0.5421, 0.9089], ["O", 0.0125, 0.6653, 0.9515], ["Zr", 0.2852, 0.7911, 0.5197], ["O", 0.9017, 0.8826, 0.015], ["O", 0.0337, 0.3777, 0.8786], ["Hf", 0.0921, 0.6914, 0.7863], ["Zr", 0.0063, 0.7163, 0.3326], ["O", 0.6122, 0.6603, 0.3331], ["O", 0.7308, 0.2617, 0.1468], ["O", 0.257, 0.3648, 0.6089], ["O", 0.5256, 0.907, 0.3277], ["O", 0.8314, 0.2243, 0.4111], ["O", 0.9444, 0.8198, 0.7132], ["Zr", 0.0876, 0.5044, 0.0465], ["O", 0.9255, 0.2009, 0.0546], ["Zr", 0.6588, 0.8687, 0.9742], ["O", 0.4514, 0.7352, 0.6146], ["Hf", 0.8231, 0.4235, 0.4666], ["O", 0.7359, 0.3112, 0.6492], ["Hf", 0.8784, 0.4035, 0.7595], ["Zr", 0.4077, 0.5035, 0.0159], ["Zr", 0.5469, 0.8853, 0.6722], ["O", 0.3706, 0.9734, 0.6014], ["O", 0.4824, 0.9808, 0.0432], ["Zr", 0.8459, 0.7042, 0.5989], ["O", 0.5556, 0.2082, 0.8888], ["O", 0.0819, 0.6499, 0.1788], ["Zr", 0.4509, 0.7608, 0.2336], ["Zr", 0.8749, 0.9951, 0.7589], ["Hf", 0.4067, 0.1567, 0.9963], ["Zr", 0.073, 0.1724, 0.9191], ["O", 0.194, 0.8194, 0.6753], ["O", 0.1899, 0.8035, 0.9125], ["O", 0.1539, 0.2085, 0.7464], ["O", 0.5031, 0.2337, 0.6128], ["O", 0.3104, 0.0366, 0.87], ["O", 0.3068, 0.1336, 0.1671], ["O", 0.501, 0.8365, 0.8503], ["O", 0.5633, 0.174, 0.355], ["O", 0.2287, 0.4229, 0.3837], ["O", 0.7308, 0.551, 0.5813], ["Zr", 0.6017, 0.3516, 0.2532], ["Hf", 0.2844, 0.3241, 0.23], ["O", 0.8905, 0.84, 0.4493], ["O", 0.5904, 0.0188, 0.5446], ["Zr", 0.675, 0.1886, 0.5195], ["O", 0.0369, 0.8841, 0.2415], ["O", 0.9898, 0.4023, 0.3699], ["O", 0.0176, 0.1194, 0.2782], ["O", 0.2448, 0.264, 0.9529], ["O", 0.1472, 0.5494, 0.6839], ["O", 0.3898, 0.6858, 0.3909], ["O", 0.9643, 0.3787, 0.6034], ["O", 0.7242, 0.6939, 0.9669], ["O", 0.1515, 0.6733, 0.4576], ["O", 0.6338, 0.7991, 0.1545], ["O", 0.9159, 0.5861, 0.7424], ["O", 0.1012, 0.3381, 0.1598], ["O", 0.4204, 0.693, 0.0527], ["O", 0.0886, 0.0339, 0.5366], ["O", 0.5843, 0.5041, 0.1119], ["O", 0.4121, 0.4218, 0.8412], ["Hf", 0.221, 0.39, 0.7891], ["Zr", 0.739, 0.2261, 0.9687], ["O", 0.9307, 0.5965, 0.4741], ["O", 0.7052, 0.925, 0.7866], ["O", 0.8277, 0.0592, 0.5896], ["O", 0.2829, 0.9321, 0.381], ["Zr", 0.5568, 0.6202, 0.5046], ["O", 0.321, 0.197, 0.398], ["Zr", 0.5622, 0.3539, 0.7434], ["Hf", 0.1871, 0.0158, 0.2316], ["Zr", 0.9322, 0.0449, 0.4345], ["Hf", 0.3571, 0.8662, 0.961], ["O", 0.4819, 0.4785, 0.6026], ["O", 0.8348, 0.7101, 0.2499], ["O", 0.2767, 0.8639, 0.1436], ["O", 0.8966, 0.4788, 0.0904], ["Hf", 0.3912, 0.3525, 0.489], ["O", 0.0918, 0.0239, 0.0591], ["O", 0.7332, 0.0424, 0.0206], ["Zr", 0.0753, 0.8068, 0.0554], ["Zr", 0.9191, 0.323, 0.2179], ["O", 0.6347, 0.3782, 0.441]]}, "run_times": ["r²SCAN and HSE06 on the channel's crystal in our DFT code (8 atoms): 40 s on 16 vCPUs (AMD EPYC).", "melt, quench and vibrations of the glass with PET-MAD, 6 runs (99 atoms): 1,718 to 1,877 s each on 4 vCPUs (AMD EPYC).", "r²SCAN relaxation of the glass in our DFT code, 6 runs (99 atoms): 141 to 843 s each on 16 vCPUs (AMD EPYC, Intel Xeon).", "levels of the glass in our DFT code, once with HSE06 and twice with dielectric-dependent PBE0, 6 runs (99 atoms): 269 to 452 s each on 16 vCPUs (AMD EPYC).", "melt and quench of the insulator on the channel with PET-MAD, 10 runs (224 atoms): 960 to 1,468 s each on 16 vCPUs (AMD EPYC).", "r²SCAN relaxation of the stack in our DFT code, 10 runs (224 atoms): 193 to 533 s each on 16 vCPUs (AMD EPYC, Intel Xeon)."]}